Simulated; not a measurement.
{"material": "In₀.₂₅Ga₀.₇₅P/Ge on Ge(110)", "family": "junctions between semiconductors of different families", "design": {"substrate": "Ge", "face": "110", "first": "In0.25Ga0.75P", "second": "Ge"}, "junction": "In₀.₂₅Ga₀.₇₅P/Ge on Ge(110)", "substrate": "Ge", "face": "110", "method": "VASP. Each layer is strained to the substrate's lattice and relaxed in r²SCAN+rVV10. Its band edges are HSE06's, plus the shift that spin–orbit coupling gives the valence edge in r²SCAN. A superlattice of the two, relaxed in r²SCAN, lines them up. An alloy's conduction edge is the centre of its lowest unfolded valley. Its valence edge comes from the centre of its cell's three top levels, split again by the standard three-band formula, with its parents' calculated splitting under this strain and the cell's own strength of spin–orbit coupling.", "check_against_measurements": {"summary": "Against 14 measured junctions between families, the barrier for holes missed by 0.38 eV on average and by up to 0.75. Ten have germanium or its tin alloy as one side, six of them from one laboratory, and all ten steps came out too large in size. Only two join a III–V to a II–VI, and both came out about 0.2 eV too small. The other two, with silicon and copper chloride, came out 0.6 eV too small, and silicon-rich layers were left out of these rules after that was seen. Ten were measured on (001), where the offset depends on the interface's make-up, and all were calculated on (110). Barriers for electrons missed by 0.34 on average, their changes were no better than predicting none, and the gaps weren't scored.", "properties": {"barrier for holes": {"bar": "missed, with values 0.38 eV off on average against a bar of 0.34, though its error in a change is 0.17 where predicting no change has 0.49", "least_change_taken_as_resolved": "0.65 eV"}}, "failed": {"barrier for electrons": "an error in a change of 0.34 eV, against a bar of 0.17 and 0.33 for predicting no change"}}, "limits": "The atoms are at rest and the interfaces abrupt. Each layer is taken as coherent and uniform, whether or not it could be grown so. This method's gaps are mostly too small, by up to about 0.3 eV in cubic III–V compounds, 0.5 in cubic II–VI ones and 0.9 in ZnO, so it can close a narrow gap that is really open. Real interfaces between families mix and dope each other, which is left out. Against the centre of the top levels in cells of 256 atoms, in r²SCAN without spin–orbit coupling, an alloy's valence edge was mostly within 0.04 eV, but up to 0.12 too low in alloys of very unlike anions, whose highest, partly localised level lay up to 0.18 above it. The small cell also mixes the valleys, so the conduction edge can lie 0.3 eV above the cell's lowest level, and is then uncertain by about 0.1.", "definition": "A barrier is the step in energy that a carrier meets in passing from the first layer into the second, as the mean of the superlattice's two interfaces. For electrons it is the second layer's conduction edge less the first's, and for holes the first layer's valence edge less the second's.", "barriers_eV": {"HSE06": {"electrons": -0.232, "holes": -0.866}, "HSE06 with spin–orbit coupling": {"electrons": -0.232, "holes": -0.956}}, "alignment_as_calculated": "of type I, with both carriers in the second layer, though its smaller barrier is near enough to zero for the method's error to change the type", "first_layer": {"material": "In0.25Ga0.75P", "cell": "one special quasirandom structure of 32 atoms", "unstrained_a_by_Vegards_law_A": 5.548, "mean_strain_in_plane_percent": 1.84, "strain_along_growth_axis_percent": -0.94, "mean_tensile_stress_in_plane_GPa": 3.2, "mean_bond_lengths_A": {"Ga–P": 2.392, "In–P": 2.53}, "band_gap_eV": {"HSE06": 1.91, "HSE06 with spin–orbit coupling": 1.904}, "HSE06_valleys_above_conduction_edge_eV": {"Γ": [0.0], "L": [0.08, 0.09, 0.35, 0.35], "X": [0.25, 0.25, 0.18], "Δ": [0.25, 0.24, 0.21]}, "splitting_of_top_two_valence_bands_from_its_parents_under_this_strain_eV": 0.172, "small_cells_own_highest_level_above_the_valence_edge_eV": 0.004, "structure_before_relaxing": {"cell_A": [[7.99, 0.0, 0.0], [0.0, 11.3, 0.0], [0.0, 0.0, 7.761]], "symbols": ["In", "P", "In", "P", "Ga", "P", "Ga", "P", "Ga", "P", "In", "P", "Ga", "P", "Ga", "P", "Ga", "P", "In", "P", "Ga", "P", "Ga", "P", "Ga", "P", "Ga", "P", "Ga", "P", "Ga", "P"], "positions_A": [[0.0, 0.0, 0.97], [0.0, 1.412, 2.91], [1.998, 2.825, 2.91], [1.998, 4.238, 0.97], [0.0, 0.0, 4.85], [0.0, 1.412, 6.791], [1.998, 2.825, 6.791], [1.998, 4.238, 4.85], [0.0, 5.65, 0.97], [0.0, 7.062, 2.91], [1.998, 8.475, 2.91], [1.998, 9.888, 0.97], [0.0, 5.65, 4.85], [0.0, 7.062, 6.791], [1.998, 8.475, 6.791], [1.998, 9.888, 4.85], [3.995, 0.0, 0.97], [3.995, 1.412, 2.91], [5.993, 2.825, 2.91], [5.993, 4.238, 0.97], [3.995, 0.0, 4.85], [3.995, 1.412, 6.791], [5.993, 2.825, 6.791], [5.993, 4.238, 4.85], [3.995, 5.65, 0.97], [3.995, 7.062, 2.91], [5.993, 8.475, 2.91], [5.993, 9.888, 0.97], [3.995, 5.65, 4.85], [3.995, 7.062, 6.791], [5.993, 8.475, 6.791], [5.993, 9.888, 4.85]]}, "structure_after_relaxing": {"cell_A": [[7.99, 0.0, 0.0], [0.0, 11.3, 0.0], [0.0, 0.0, 7.772]], "symbols": ["In", "P", "In", "P", "Ga", "P", "Ga", "P", "Ga", "P", "In", "P", "Ga", "P", "Ga", "P", "Ga", "P", "In", "P", "Ga", "P", "Ga", "P", "Ga", "P", "Ga", "P", "Ga", "P", "Ga", "P"], "positions_A": [[-0.019, -0.048, 0.918], [-0.001, 1.328, 3.009], [2.018, 2.828, 2.927], [1.999, 4.334, 0.884], [-0.014, -0.023, 4.919], [-0.009, 1.535, 6.717], [2.013, 2.863, 6.784], [2.009, 4.356, 4.941], [-0.016, 5.67, 0.922], [-0.095, 6.992, 2.914], [2.012, 8.432, 2.937], [2.095, 9.871, 0.869], [-0.017, 5.673, 4.904], [0.002, 7.119, 6.8], [2.015, 8.453, 6.783], [1.994, 9.956, 4.964], [4.012, -0.044, 0.917], [3.997, 1.241, 2.908], [5.972, 2.829, 2.928], [5.992, 4.311, 0.87], [4.007, -0.035, 4.907], [4.012, 1.449, 6.799], [5.982, 2.853, 6.785], [5.981, 4.333, 4.957], [4.011, 5.668, 0.92], [4.087, 6.966, 2.925], [5.973, 8.431, 2.935], [5.898, 9.784, 0.962], [4.011, 5.666, 4.903], [3.994, 7.096, 6.783], [5.976, 8.442, 6.788], [5.993, 9.87, 4.879]]}}, "second_layer": {"material": "Ge", "cell": "four atoms", "unstrained_a_by_Vegards_law_A": 5.65, "mean_strain_in_plane_percent": 0.0, "strain_along_growth_axis_percent": -0.0, "mean_tensile_stress_in_plane_GPa": -0.1, "mean_bond_lengths_A": {"Ge–Ge": 2.447}, "band_gap_eV": {"HSE06": 0.812, "HSE06 with spin–orbit coupling": 0.716}, "HSE06_valleys_above_conduction_edge_eV": {"L": [-0.0, -0.0, 0.0, 0.0], "Γ": [0.09], "Δ": [0.24, 0.24, 0.24], "X": [0.44, 0.44, 0.44]}, "r2SCAN_splitting_of_top_two_valence_bands_eV": 0.0, "structure_before_relaxing": {"cell_A": [[3.995, 0.0, 0.0], [0.0, 5.65, 0.0], [0.0, 0.0, 3.995]], "symbols": ["Ge", "Ge", "Ge", "Ge"], "positions_A": [[0.0, 0.0, 0.999], [0.0, 1.412, 2.996], [1.998, 2.825, 2.996], [1.998, 4.238, 0.999]]}, "structure_after_relaxing": {"cell_A": [[3.995, 0.0, 0.0], [0.0, 5.65, 0.0], [0.0, 0.0, 3.995]], "symbols": ["Ge", "Ge", "Ge", "Ge"], "positions_A": [[0.0, 0.0, 0.999], [0.0, 1.412, 2.996], [1.998, 2.825, 2.996], [1.998, 4.238, 0.999]]}}, "superlattice_before_relaxing": {"cell_A": [[7.99, 0.0, 0.0], [0.0, 11.3, 0.0], [0.0, 0.0, 31.525]], "symbols": ["In", "P", "In", "P", "Ga", "P", "Ga", "P", "Ga", "P", "In", "P", "Ga", "P", "Ga", "P", "Ga", "P", "In", "P", "Ga", "P", "Ga", "P", "Ga", "P", "Ga", "P", "Ga", "P", "Ga", "P", "In", "P", "In", "P", "Ga", "P", "Ga", "P", "Ga", "P", "In", "P", "Ga", "P", "Ga", "P", "Ga", "P", "In", "P", "Ga", "P", "Ga", "P", "Ga", "P", "Ga", "P", "Ga", "P", "Ga", "P", "Ge", "Ge", "Ge", "Ge", "Ge", "Ge", "Ge", "Ge", "Ge", "Ge", "Ge", "Ge", "Ge", "Ge", "Ge", "Ge", "Ge", "Ge", "Ge", "Ge", "Ge", "Ge", "Ge", "Ge", "Ge", "Ge", "Ge", "Ge", "Ge", "Ge", "Ge", "Ge", "Ge", "Ge", "Ge", "Ge", "Ge", "Ge", "Ge", "Ge", "Ge", "Ge", "Ge", "Ge", "Ge", "Ge", "Ge", "Ge", "Ge", "Ge", "Ge", "Ge", "Ge", "Ge", "Ge", "Ge", "Ge", "Ge", "Ge", "Ge", "Ge", "Ge", "Ge", "Ge"], "positions_A": [[7.972, 11.252, 0.918], [7.989, 1.328, 3.009], [2.018, 2.828, 2.927], [1.999, 4.334, 0.884], [7.976, 11.277, 4.919], [7.981, 1.535, 6.717], [2.013, 2.863, 6.784], [2.009, 4.356, 4.941], [7.974, 5.67, 0.922], [7.896, 6.992, 2.914], [2.012, 8.432, 2.937], [2.095, 9.871, 0.869], [7.974, 5.673, 4.904], [0.002, 7.119, 6.8], [2.015, 8.453, 6.783], [1.994, 9.956, 4.964], [4.012, 11.256, 0.917], [3.997, 1.241, 2.908], [5.972, 2.829, 2.928], [5.992, 4.311, 0.87], [4.007, 11.265, 4.907], [4.012, 1.449, 6.799], [5.982, 2.853, 6.785], [5.981, 4.333, 4.957], [4.011, 5.668, 0.92], [4.087, 6.966, 2.925], [5.973, 8.431, 2.935], [5.898, 9.784, 0.962], [4.011, 5.666, 4.903], [3.994, 7.096, 6.783], [5.976, 8.442, 6.788], [5.993, 9.87, 4.879], [7.972, 11.252, 8.69], [7.989, 1.328, 10.781], [2.018, 2.828, 10.699], [1.999, 4.334, 8.657], [7.976, 11.277, 12.691], [7.981, 1.535, 14.489], [2.013, 2.863, 14.556], [2.009, 4.356, 12.713], [7.974, 5.67, 8.695], [7.896, 6.992, 10.687], [2.012, 8.432, 10.709], [2.095, 9.871, 8.642], [7.974, 5.673, 12.677], [0.002, 7.119, 14.572], [2.015, 8.453, 14.556], [1.994, 9.956, 12.737], [4.012, 11.256, 8.689], [3.997, 1.241, 10.681], [5.972, 2.829, 10.7], [5.992, 4.311, 8.643], [4.007, 11.265, 12.679], [4.012, 1.449, 14.571], [5.982, 2.853, 14.557], [5.981, 4.333, 12.73], [4.011, 5.668, 8.692], [4.087, 6.966, 10.698], [5.973, 8.431, 10.707], [5.898, 9.784, 8.735], [4.011, 5.666, 12.676], [3.994, 7.096, 14.555], [5.976, 8.442, 14.561], [5.993, 9.87, 12.651], [7.99, 0.0, 16.544], [7.99, 1.412, 18.541], [1.998, 2.825, 18.541], [1.998, 4.238, 16.544], [7.99, 0.0, 20.539], [7.99, 1.412, 22.536], [1.998, 2.825, 22.536], [1.998, 4.238, 20.539], [7.99, 0.0, 24.534], [7.99, 1.412, 26.531], [1.998, 2.825, 26.531], [1.998, 4.238, 24.534], [7.99, 0.0, 28.529], [7.99, 1.412, 30.527], [1.998, 2.825, 30.527], [1.998, 4.238, 28.529], [7.99, 5.65, 16.544], [7.99, 7.062, 18.541], [1.998, 8.475, 18.541], [1.998, 9.888, 16.544], [7.99, 5.65, 20.539], [7.99, 7.062, 22.536], [1.998, 8.475, 22.536], [1.998, 9.888, 20.539], [7.99, 5.65, 24.534], [7.99, 7.062, 26.531], [1.998, 8.475, 26.531], [1.998, 9.888, 24.534], [7.99, 5.65, 28.529], [7.99, 7.062, 30.527], [1.998, 8.475, 30.527], [1.998, 9.888, 28.529], [3.995, 0.0, 16.544], [3.995, 1.412, 18.541], [5.993, 2.825, 18.541], [5.993, 4.238, 16.544], [3.995, 0.0, 20.539], [3.995, 1.412, 22.536], [5.993, 2.825, 22.536], [5.993, 4.238, 20.539], [3.995, 0.0, 24.534], [3.995, 1.412, 26.531], [5.993, 2.825, 26.531], [5.993, 4.238, 24.534], [3.995, 0.0, 28.529], [3.995, 1.412, 30.527], [5.993, 2.825, 30.527], [5.993, 4.238, 28.529], [3.995, 5.65, 16.544], [3.995, 7.062, 18.541], [5.993, 8.475, 18.541], [5.993, 9.888, 16.544], [3.995, 5.65, 20.539], [3.995, 7.062, 22.536], [5.993, 8.475, 22.536], [5.993, 9.888, 20.539], [3.995, 5.65, 24.534], [3.995, 7.062, 26.531], [5.993, 8.475, 26.531], [5.993, 9.888, 24.534], [3.995, 5.65, 28.529], [3.995, 7.062, 30.527], [5.993, 8.475, 30.527], [5.993, 9.888, 28.529]]}, "superlattice_after_relaxing": {"cell_A": [[7.99, 0.0, 0.0], [0.0, 11.3, 0.0], [0.0, 0.0, 31.525]], "symbols": ["In", "P", "In", "P", "Ga", "P", "Ga", "P", "Ga", "P", "In", "P", "Ga", "P", "Ga", "P", "Ga", "P", "In", "P", "Ga", "P", "Ga", "P", "Ga", "P", "Ga", "P", "Ga", "P", "Ga", "P", "In", "P", "In", "P", "Ga", "P", "Ga", "P", "Ga", "P", "In", "P", "Ga", "P", "Ga", "P", "Ga", "P", "In", "P", "Ga", "P", "Ga", "P", "Ga", "P", "Ga", "P", "Ga", "P", "Ga", "P", "Ge", "Ge", "Ge", "Ge", "Ge", "Ge", "Ge", "Ge", "Ge", "Ge", "Ge", "Ge", "Ge", "Ge", "Ge", "Ge", "Ge", "Ge", "Ge", "Ge", "Ge", "Ge", "Ge", "Ge", "Ge", "Ge", "Ge", "Ge", "Ge", "Ge", "Ge", "Ge", "Ge", "Ge", "Ge", "Ge", "Ge", "Ge", "Ge", "Ge", "Ge", "Ge", "Ge", "Ge", "Ge", "Ge", "Ge", "Ge", "Ge", "Ge", "Ge", "Ge", "Ge", "Ge", "Ge", "Ge", "Ge", "Ge", "Ge", "Ge", "Ge", "Ge", "Ge", "Ge"], "positions_A": [[7.965, 11.192, 0.929], [7.99, 1.214, 3.056], [2.017, 2.708, 2.938], [1.999, 4.272, 0.921], [7.975, 11.164, 4.962], [7.98, 1.421, 6.761], [2.009, 2.751, 6.797], [2.006, 4.243, 4.954], [7.974, 5.609, 0.959], [7.894, 6.881, 2.97], [2.008, 8.317, 2.939], [2.092, 9.798, 0.881], [7.971, 5.56, 4.945], [-0.001, 7.009, 6.83], [2.012, 8.342, 6.797], [1.993, 9.842, 4.973], [4.021, 11.177, 0.959], [3.995, 1.129, 2.963], [5.973, 2.707, 2.931], [5.994, 4.244, 0.89], [4.005, 11.154, 4.949], [4.008, 1.34, 6.829], [5.98, 2.739, 6.798], [5.979, 4.217, 4.966], [4.013, 5.607, 0.951], [4.085, 6.857, 2.977], [5.973, 8.306, 2.967], [5.903, 9.704, 1.018], [4.008, 5.553, 4.944], [3.993, 6.986, 6.817], [5.976, 8.332, 6.801], [5.99, 9.762, 4.898], [7.97, 11.149, 8.745], [7.988, 1.23, 10.844], [2.019, 2.726, 10.712], [1.996, 4.224, 8.666], [7.971, 11.136, 12.728], [7.981, 1.368, 14.559], [1.995, 2.747, 14.574], [2.0, 4.247, 12.731], [7.972, 5.557, 8.716], [7.892, 6.88, 10.702], [2.011, 8.314, 10.718], [2.092, 9.762, 8.657], [7.969, 5.556, 12.687], [-0.002, 7.042, 14.553], [1.995, 8.404, 14.614], [1.995, 9.837, 12.74], [4.01, 11.146, 8.711], [3.994, 1.138, 10.697], [5.968, 2.727, 10.717], [5.99, 4.2, 8.654], [4.008, 11.135, 12.674], [4.001, 1.371, 14.52], [5.992, 2.741, 14.606], [5.985, 4.214, 12.76], [4.009, 5.554, 8.719], [4.086, 6.846, 10.726], [5.969, 8.311, 10.698], [5.896, 9.677, 8.741], [4.011, 5.553, 12.716], [3.994, 7.05, 14.566], [5.992, 8.404, 14.567], [5.99, 9.749, 12.616], [7.99, 0.071, 16.529], [7.989, 1.534, 18.503], [1.998, 2.95, 18.536], [1.997, 4.271, 16.488], [7.99, 0.111, 20.498], [7.991, 1.528, 22.494], [2.0, 2.941, 22.528], [1.999, 4.351, 20.533], [7.992, 0.114, 24.486], [7.992, 1.518, 26.479], [1.998, 2.933, 26.521], [2.001, 4.354, 24.527], [7.995, 0.141, 28.492], [7.986, 1.555, 30.476], [2.024, 2.926, 30.506], [2.011, 4.357, 28.513], [7.991, 5.707, 16.508], [7.991, 7.178, 18.488], [1.999, 8.599, 18.538], [1.996, 9.94, 16.506], [7.99, 5.764, 20.498], [7.992, 7.175, 22.504], [2.0, 8.587, 22.528], [1.998, 9.997, 20.535], [7.992, 5.768, 24.511], [7.995, 7.181, 26.514], [1.997, 8.604, 26.521], [1.999, 10.004, 24.518], [7.997, 5.773, 28.517], [7.995, 7.119, 30.56], [2.02, 8.512, 30.461], [2.002, 10.017, 28.522], [3.993, 0.071, 16.504], [3.996, 1.531, 18.492], [5.992, 2.952, 18.542], [5.99, 4.278, 16.501], [3.997, 0.11, 20.496], [3.998, 1.525, 22.503], [5.994, 2.941, 22.528], [5.993, 4.351, 20.536], [3.999, 0.114, 24.507], [4.0, 1.524, 26.509], [5.998, 2.935, 26.514], [5.994, 4.354, 24.523], [3.997, 0.139, 28.528], [4.011, 1.462, 30.592], [5.975, 2.93, 30.468], [5.988, 4.371, 28.494], [3.992, 5.709, 16.513], [3.994, 7.177, 18.492], [5.991, 8.599, 18.513], [5.993, 9.943, 16.472], [3.996, 5.764, 20.498], [3.997, 7.175, 22.5], [5.994, 8.587, 22.527], [5.994, 9.993, 20.524], [3.998, 5.771, 24.504], [3.997, 7.196, 26.495], [6.0, 8.603, 26.546], [5.997, 10.0, 24.529], [3.996, 5.775, 28.474], [3.997, 7.083, 30.525], [5.977, 8.508, 30.516], [5.995, 10.02, 28.561]]}, "run_times": ["r²SCAN+rVV10 relaxation of a strained layer in VASP, 2 runs (4 to 32 atoms): 65 to 2,002 s each on 16 vCPUs (AMD EPYC, Intel Xeon).", "r²SCAN and HSE06 levels of a strained layer in VASP, 2 runs (4 to 32 atoms): 246 to 1,178 s each on 16 vCPUs (AMD EPYC, Intel Xeon).", "r²SCAN levels of a strained layer, without and with spin–orbit coupling, in VASP, 2 runs (4 to 32 atoms): 62 to 517 s each on 16 vCPUs (AMD EPYC, Intel Xeon).", "r²SCAN relaxation of the superlattice in VASP (128 atoms): 3,693 s on 60 vCPUs (AMD EPYC)."]}